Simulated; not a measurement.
{"conductor": "Ru (hcp)", "grain_boundary": "asymmetric 70° boundary (10 -6 -4 1)/(8 -6 -2 -9)", "guest": "C", "series": ["C at the asymmetric 70° boundary (10 -6 -4 1)/(8 -6 -2 -9) of Ru (hcp)", "3.97 guests per nm² at the asymmetric 70° boundary (10 -6 -4 1)/(8 -6 -2 -9) of Ru (hcp)"], "method_of_the_energies": "Plane-wave PAW DFT in our DFT code, at 0 K, without vibrations or spin–orbit coupling. The periodic cell has 244 atoms, and two boundaries about 16 Å apart, which an inversion makes alike. r²SCAN relaxed its atoms (to 0.015 eV/Å, on a coarser mesh, and without the program's test for saddles) and its third vector. The energies are single points on a mesh of 20 k-points in the whole zone, in a single layer along the normal, with a Gaussian smearing of 0.15 eV extrapolated to none, and with the search for lower electronic states on. Those in PBEsol and RPBE are on r²SCAN's structures, scaled evenly to each method's own bulk volume. The plane waves fade out smoothly around 540 eV in r²SCAN, 510 eV in PBEsol and 510 eV in RPBE. The segregation energy is the mean cost of moving a guest to the boundary from the perfect crystal, so a negative one favours the boundary. In the perfect crystal the guest has the lowest of 3 forms that r²SCAN relaxed, in holes that a learned potential proposed or in an atom's place. That cell is fixed, and has 144 sites and 66 k-points. Any of the host's atoms that are gained or lost count at the bulk's energy. The clean boundary has the same cutoffs and k-points.", "method_of_the_resistance": "Landauer transmission at zero bias between two semi-infinite perfect crystals, from plane-wave PAW DFT in our DFT code, in r²SCAN, PBEsol and LAK (the meta-GGA of Lebeda, Aschebrock and Kümmel), all on one structure. The junction's potential comes from a slab of 347 atoms, with about 15 Å or more of each crystal, k-points that span 38 Å or more, a Gaussian smearing of 0.1 eV and no search for lower electronic states. Each crystal's potential comes from a bulk run of its own. The plane waves fade out smoothly around 540 eV in r²SCAN, 510 eV in PBEsol and 570 eV in LAK. The conductance per area, G, is averaged over the electrons' energies at 300 K, with the atoms at rest, and is summed over 52 inequivalent k-points in r²SCAN, on a fixed mesh of 10×10. With G₁ and G₂ the perfect crystals' ballistic conductances, the specific resistance is 1/G − (1/G₁ + 1/G₂)/2, a formula that takes the arriving electrons' directions to be randomised. 1 fΩ m² is 10⁻¹⁵ Ω m². The junction is one boundary of the periodic cell, cut midway to the next on each side, and not relaxed again. The program's second, refined self-consistent run was left out.", "structure_found_by": "The clean boundary is the lowest that r²SCAN relaxed after a search on learned potentials. Each of its repeats was given 4 guests. 2 independent searches, and one more from their best, made 3,118 trials on the learned NEP89 and PET-MAD-XS, many with annealing, that varied the guests' places and the host's atoms. The learned PET-MAD ranked the best, and another learned potential annealed the lowest again. r²SCAN relaxed 10 candidates, and this is the lowest that ended soundly, as the relaxation's mesh ranked them. No larger repeat was tried, and the search kept the boundary to a layer about 10 Å thick. The host could rebuild, so the added resistance includes any change of the host's own form, and the segregation energy any gain that the clean boundary's search had missed.", "tests": "For three lone O and C atoms at such boundaries in Ru and Cu, finer meshes at the boundary changed the segregation energy by at most 0.025 eV (2.5%). A finer sum over k-points, with 15 Å of each crystal in place of 11, changed the added resistance by at most 3% of itself. Thicker grains weren't tested with a guest. Without one, grains about 1.7 times as thick changed the resistance by 7% in MoSi2, by 4% in Cu and by under 2% in seven other conductors. On 15 ordered grain boundaries in 11 conductors, 25 Å of each crystal in the slab changed the resistance by at most 0.5%. As a second code, SIESTA with TBtrans repeated 21 of our smaller general boundaries and faults in PBEsol, on the same structures and by the same formula. Of those, 9 had guests, and all were drawn at random. Our DFT code's whole resistance differed from SIESTA's by a median 0.9%, and by at most 19%.", "lab_check": "We found no usable measurement of what a known amount of an impurity adds to a boundary's resistance. On elemental metals' clean boundaries this method missed its lab check, as in earlier studies, since real polycrystals resisted up to several times as much. These energies haven't been compared with measurements.", "geometry": {"chosen": "At random, from the boundaries with unlike planes on the two sides that fit a small periodic cell, are turned by over 15° and lie over 10° from a symmetric one. It stands for a general boundary, but isn't a draw from a real film's.", "lower grain": {"plane": "(10 -6 -4 1)", "along_x": "[0 -1 1 -2]"}, "upper grain": {"plane": "(8 -6 -2 -9)", "along_x": "[-2 -5 7 0]"}, "disorientation_deg": 70, "that_smallest_equivalent_rotation's_axis_from_the_boundary's_normal_deg": 36, "largest_strain_of_either_grain_in_the_plane_percent": 0.14, "r²SCAN_lattice_constants_A": [2.704, 2.704, 4.262]}, "doubts": ["Some of these results are doubtful; see the notes after them."], "guests_per_nm2": 3.97, "segregation_energy_eV": {"r²SCAN": -1.55, "PBEsol": -1.6, "RPBE": -1.35}, "resistance": {"r²SCAN": {"specific_resistance_fOhm_m2": 0.778, "conductance_per_fOhm_m2": 0.7084, "perfect_crystal's_ballistic_conductance_per_fOhm_m2": {"lower grain": 1.48, "upper grain": 1.69}, "percent_of_channels_reflected": {"lower grain": 52.2, "upper grain": 58.0}, "percent_that_must_reflect_for_want_of_a_channel_at_the_same_wavevector_of_this_cell": {"lower grain": 0.0, "upper grain": 12.0}, "change_in_the_resistance_on_every_other_k_point_percent": 0.4}, "PBEsol": {"specific_resistance_fOhm_m2": 0.78, "conductance_per_fOhm_m2": 0.7061, "perfect_crystal's_ballistic_conductance_per_fOhm_m2": {"lower grain": 1.48, "upper grain": 1.68}, "percent_of_channels_reflected": {"lower grain": 52.1, "upper grain": 57.9}, "percent_that_must_reflect_for_want_of_a_channel_at_the_same_wavevector_of_this_cell": {"lower grain": 0.0, "upper grain": 13.0}, "change_in_the_resistance_on_every_other_k_point_percent": 0.1}, "LAK": {"specific_resistance_fOhm_m2": 0.783, "conductance_per_fOhm_m2": 0.7059, "perfect_crystal's_ballistic_conductance_per_fOhm_m2": {"lower grain": 1.48, "upper grain": 1.69}, "percent_of_channels_reflected": {"lower grain": 52.5, "upper grain": 58.2}, "percent_that_must_reflect_for_want_of_a_channel_at_the_same_wavevector_of_this_cell": {"lower grain": 0.0, "upper grain": 12.0}, "change_in_the_resistance_on_every_other_k_point_percent": 0.3}}, "its_range_across_methods_as_percent_of_their_mean": 0.7, "resistivity_that_one_such_boundary_across_a_line_every_10_nm_would_add_uOhm_cm": {"r²SCAN": 7.78, "PBEsol": 7.8, "LAK": 7.83}, "the_clean_boundary": {"r²SCAN_energy_J_m2": 2.21, "specific_resistance_fOhm_m2": {"r²SCAN": 0.76, "PBEsol": 0.763, "LAK": 0.765}}, "added_resistance": {"fOhm_m2": {"r²SCAN": 0.018, "PBEsol": 0.017, "LAK": 0.018}, "as_percent_of_the_clean": {"r²SCAN": 2.4, "PBEsol": 2.2, "LAK": 2.4}, "agreement": "Every method has the resistance rise.", "fOhm_m2_on_every_other_k_point": {"r²SCAN": 0.019, "PBEsol": 0.018, "LAK": 0.018}}, "the_boundary": {"about": "In r²SCAN, against the perfect crystal with as many atoms. An atom is disturbed if its dozen or so nearest neighbours lie, as a root mean square, over 0.26 Å from their places on either side. Those counts, the distances and the holes are of the host's atoms alone. A guest's neighbours reach to 1.25 times its shortest bond to another element, allowing for the atoms' sizes.", "guests": [{"height_over_the_boundary's_plane_A": -0.9, "neighbours_A": [["Ru", 2.02], ["Ru", 2.05], ["Ru", 2.09], ["Ru", 2.22], ["Ru", 2.26], ["Ru", 2.3]], "Voronoi_volume_A3": 10.3, "Bader_charge_e": -0.84}, {"height_over_the_boundary's_plane_A": -0.6, "neighbours_A": [["Ru", 1.99], ["Ru", 1.99], ["Ru", 1.99], ["Ru", 2.03]], "Voronoi_volume_A3": 10.7, "Bader_charge_e": -0.72}, {"height_over_the_boundary's_plane_A": 1.2, "neighbours_A": [["Ru", 2.1], ["Ru", 2.11], ["Ru", 2.12], ["Ru", 2.13], ["Ru", 2.15], ["Ru", 2.17]], "Voronoi_volume_A3": 9.9, "Bader_charge_e": -0.86}, {"height_over_the_boundary's_plane_A": 0.1, "neighbours_A": [["Ru", 2.08], ["Ru", 2.09], ["Ru", 2.13], ["Ru", 2.16], ["Ru", 2.19], ["Ru", 2.22], ["Ru", 2.47]], "Voronoi_volume_A3": 9.6, "Bader_charge_e": -0.85}], "the_guest_in_the_bulk": {"sort": "an added atom", "neighbours_A": [["Ru", 2.0], ["Ru", 2.0], ["Ru", 2.0], ["Ru", 2.0], ["Ru", 2.0], ["Ru", 2.0]], "Voronoi_volume_A3": 8.0, "Bader_charge_e": -0.9}, "with_the_guests": {"repeat's_area_A2": 100.7, "excess_volume_A3_per_A2": 0.42, "disturbed_atoms_per_nm2": 34.7, "thickness_of_their_layer_A": 5.5, "change_in_pairs_within_3.24_A_per_nm2": {"Ru–Ru": -19.9}, "shortest_distances_A": {"Ru–Ru": {"here": 2.36, "in_the_bulk": 2.64}}, "roomiest_hole's_distance_to_its_atoms_A": {"here": 2.13, "in_the_bulk": 1.89}}, "clean": {"repeat's_area_A2": 100.7, "excess_volume_A3_per_A2": 0.29, "disturbed_atoms_per_nm2": 38.7, "thickness_of_their_layer_A": 6.9, "change_in_pairs_within_3.24_A_per_nm2": {"Ru–Ru": -16.9}, "shortest_distances_A": {"Ru–Ru": {"here": 2.39, "in_the_bulk": 2.64}}, "roomiest_hole's_distance_to_its_atoms_A": {"here": 2.11, "in_the_bulk": 1.89}}}, "structure": {"repeat_in_the_plane_A": [[9.7382, 0.0, 0.0], [4.1066, 10.3436, 0.0]], "lower_crystal": {"fills_the_heights_below_A": -0.134, "vectors_A": [[-9.7382, 0.0, 0.0], [-4.1066, -10.3436, 0.0], [-3.7427, -2.0334, 0.2681]], "atoms_A": [["Ru", 10.287, 10.174, 0.022], ["Ru", 8.791, 8.656, 1.586]]}, "atoms_between_A": [["Ru", 3.555, 0.172, -0.018], ["Ru", 10.289, 10.172, 0.018], ["Ru", 3.919, 8.484, 0.258], ["Ru", 6.546, 8.143, 0.295], ["Ru", 9.918, 6.448, 0.52], ["Ru", 2.799, 6.111, 0.558], ["Ru", 6.179, 4.411, 0.775], ["Ru", 8.8, 4.073, 0.819], ["Ru", 2.431, 2.373, 1.037], ["Ru", 5.055, 2.038, 1.09], ["Ru", 8.425, 0.347, 1.321], ["Ru", 1.307, 0.006, 1.369], ["Ru", 8.79, 8.658, 1.594], ["Ru", 11.412, 8.317, 1.646], ["Ru", 5.046, 6.628, 1.856], ["Ru", 7.675, 6.289, 1.901], ["Ru", 11.045, 4.593, 2.118], ["Ru", 3.93, 4.246, 2.143], ["Ru", 7.308, 2.551, 2.382], ["Ru", 9.925, 2.21, 2.42], ["Ru", 3.554, 0.518, 2.657], ["Ru", 6.173, 0.177, 2.708], ["Ru", 3.916, 8.844, 2.955], ["Ru", 6.538, 8.492, 2.982], ["Ru", 9.912, 6.816, 3.226], ["Ru", 2.803, 6.47, 3.252], ["Ru", 6.186, 4.772, 3.441], ["Ru", 8.798, 4.427, 3.49], ["Ru", 2.439, 2.716, 3.71], ["Ru", 5.071, 2.38, 3.75], ["Ru", 8.409, 0.693, 4.006], ["Ru", 1.306, 0.356, 4.077], ["Ru", 8.78, 9.025, 4.31], ["Ru", 11.397, 8.693, 4.349], ["Ru", 5.044, 6.993, 4.544], ["Ru", 7.661, 6.664, 4.58], ["Ru", 3.944, 4.598, 4.774], ["Ru", 11.062, 4.923, 4.775], ["Ru", 9.939, 2.544, 5.067], ["Ru", 7.32, 2.89, 5.088], ["Ru", 3.567, 0.856, 5.379], ["Ru", 6.182, 0.525, 5.394], ["Ru", 6.506, 8.864, 5.637], ["Ru", 3.878, 9.198, 5.685], ["Ru", 2.774, 6.83, 5.854], ["Ru", 9.909, 7.127, 5.871], ["Ru", 8.863, 4.743, 6.115], ["Ru", 6.245, 5.134, 6.12], ["Ru", 5.072, 2.781, 6.373], ["Ru", 2.459, 3.043, 6.379], ["Ru", 8.389, 1.064, 6.762], ["Ru", 1.254, 0.677, 6.784], ["Ru", 8.774, 9.352, 6.972], ["Ru", 11.308, 8.926, 7.188], ["Ru", 5.016, 7.365, 7.232], ["Ru", 4.017, 4.964, 7.285], ["Ru", 7.6, 7.099, 7.297], ["Ru", 11.149, 5.365, 7.511], ["Ru", 9.978, 2.968, 7.593], ["Ru", 7.298, 3.345, 7.756], ["C", 4.538, 9.255, 7.85], ["Ru", 6.111, 0.908, 8.07], ["Ru", 3.506, 1.173, 8.089], ["C", 11.45, 7.217, 8.189], ["Ru", 6.528, 9.168, 8.498], ["Ru", 8.745, 5.418, 8.547], ["Ru", 4.92, 3.21, 8.843], ["Ru", 6.067, 5.582, 8.845], ["C", 8.022, 1.25, 8.853], ["Ru", 2.282, 3.177, 9.138], ["Ru", 3.198, 8.012, 9.253], ["Ru", 9.723, 0.176, 9.365], ["Ru", 3.403, 5.415, 9.604], ["Ru", 10.207, 7.648, 9.735], ["Ru", 9.32, 2.743, 9.851], ["C", 2.823, 0.381, 9.927], ["Ru", 10.582, 5.08, 10.145], ["Ru", 11.318, 10.03, 10.162], ["Ru", 6.776, 2.295, 10.281], ["Ru", 7.553, 7.234, 10.305], ["Ru", 8.645, 9.668, 10.525], ["Ru", 7.821, 4.668, 10.669], ["Ru", 4.072, 1.951, 10.752], ["Ru", 4.946, 6.929, 10.993], ["Ru", 5.287, 4.316, 11.125], ["Ru", 1.502, 1.535, 11.137], ["Ru", 6.045, 9.293, 11.221], ["Ru", 12.023, 6.633, 11.553], ["Ru", 2.65, 3.937, 11.627], ["Ru", 13.177, 8.949, 11.739], ["Ru", 8.679, 1.196, 11.83], ["Ru", 9.386, 6.26, 12.068], ["Ru", 9.791, 3.601, 12.201], ["Ru", 10.502, 8.604, 12.284], ["Ru", 6.027, 0.823, 12.295], ["Ru", 6.778, 5.863, 12.63], ["Ru", 7.155, 3.196, 12.733], ["Ru", 7.894, 8.23, 12.822], ["Ru", 3.423, 0.454, 12.858], ["Ru", 4.159, 5.505, 13.14], ["Ru", 4.538, 2.828, 13.215], ["Ru", 0.79, 0.104, 13.378], ["Ru", 5.277, 7.865, 13.42], ["Ru", 11.284, 5.126, 13.701], ["Ru", 1.919, 2.466, 13.723], ["Ru", 12.008, 10.084, 13.92], ["Ru", 12.4, 7.504, 13.961], ["Ru", 8.653, 4.741, 14.234], ["Ru", 9.035, 2.089, 14.265], ["Ru", 9.383, 9.706, 14.445], ["Ru", 9.775, 7.12, 14.503], ["Ru", 6.03, 4.367, 14.763], ["Ru", 6.401, 1.727, 14.795], ["Ru", 6.778, 9.354, 14.987], ["Ru", 7.154, 6.762, 15.053], ["Ru", 3.405, 3.987, 15.278], ["Ru", 3.788, 1.369, 15.325], ["Ru", 4.157, 8.997, 15.539], ["Ru", 4.53, 6.384, 15.58], ["Ru", 10.526, 3.624, 15.815], ["Ru", 1.164, 1.002, 15.86], ["Ru", 11.27, 8.626, 16.072], ["Ru", 11.651, 6.014, 16.123]], "upper_crystal": {"fills_the_heights_above_A": 16.235, "vectors_A": [[-9.7382, 0.0, 0.0], [-4.1066, -10.3436, 0.0], [0.7426, 4.988, 0.2679]], "atoms_A": [["Ru", 1.531, 8.617, 16.079], ["Ru", 1.909, 6.0, 16.123]]}}, "notes_on_the_results": {"doubts": ["The host has changed its form, which the added resistance includes. With the guests taken out again, r²SCAN relaxes it to 0.45 eV a repeat above the clean form, where it has 0.735 fΩ m² against the clean form's 0.76."]}, "run_times": ["search for the boundary's low forms, on the learned potentials NEP89, PET-MAD-XS and PET-MAD, 3 runs: 3,707 to 3,928 s each on 32 vCPUs (AMD EPYC).", "anneals by molecular dynamics, and relaxations with a learned potential, and not DFT (244 atoms): 314 s on one shared H100.", "r²SCAN relaxation of a form of the boundary, in our DFT code, 10 runs (244 atoms): 20 to 32 s each on one H200.", "r²SCAN single points of the grains' perfect crystals, in our DFT code, 2 runs (2 atoms): 10 to 12 s each on one H200.", "r²SCAN relaxation of the clean boundary, in our DFT code (236 atoms): 16 s on one H200.", "relaxations of the guest in the perfect crystal's holes, on the learned potential PET-MAD (145 atoms): 63 s on 16 vCPUs (Intel Xeon).", "r²SCAN relaxation of the guest in the perfect crystal, in our DFT code, 3 runs (144 to 145 atoms): 190 to 307 s each on 16 vCPUs (AMD EPYC).", "r²SCAN single point of the perfect supercell, in our DFT code (144 atoms): 56 s on 16 vCPUs (AMD EPYC).", "r²SCAN single point of the guest in the perfect crystal, in our DFT code (145 atoms): 96 s on one H200.", "r²SCAN single point of the perfect supercell, in our DFT code (144 atoms): 72 s on one H200.", "PBEsol relaxation of the bulk, in our DFT code (2 atoms): 8 s on 16 vCPUs (AMD EPYC).", "PBEsol single point of the guest in the perfect crystal, in our DFT code (145 atoms): 54 s on one H200.", "PBEsol single point of the perfect supercell, in our DFT code (144 atoms): 40 s on one H200.", "RPBE relaxation of the bulk, in our DFT code (2 atoms): 9 s on 16 vCPUs (AMD EPYC).", "RPBE single point of the guest in the perfect crystal, in our DFT code (145 atoms): 67 s on one H200.", "RPBE single point of the perfect supercell, in our DFT code (144 atoms): 44 s on one H200.", "r²SCAN single point of the bicrystal with its guests, in our DFT code (244 atoms): 107 s on one H200.", "PBEsol single point of the bicrystal with its guests, in our DFT code (244 atoms): 59 s on one H200.", "PBEsol single points of the grains' perfect crystals, in our DFT code (2 atoms): 13 s on one H200.", "RPBE single point of the bicrystal with its guests, in our DFT code (244 atoms): 57 s on one H200.", "RPBE single points of the grains' perfect crystals, in our DFT code (2 atoms): 9 s on one H200.", "r²SCAN single point of the bicrystal, in our DFT code (236 atoms): 90 s on one H200.", "PBEsol single point of the bicrystal, in our DFT code (236 atoms): 50 s on one H200.", "RPBE single point of the bicrystal, in our DFT code (236 atoms): 46 s on one H200.", "r²SCAN transmission in our DFT code, 3 runs (343 to 347 atoms): 297 to 309 s each on one H200.", "PBEsol transmission in our DFT code, 2 runs (343 to 347 atoms): 279 to 295 s each on one H200.", "LAK transmission in our DFT code, 2 runs (343 to 347 atoms): 324 to 345 s each on one H200.", "r²SCAN relaxation of the boundary with its guests taken out again, in our DFT code (236 atoms): 26 s on one H200."]}